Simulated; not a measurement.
{"formula": "Hf2CoIr", "space_group": "Fm-3m", "property": "Bader charges", "method": {"name": "r²SCAN, with Bader's analysis of the density", "program": "our DFT code", "known_error": "In our tests on over 100 crystals, our DFT code's and VASP's mean charges of an element differed by 0.01 e in the median, and by about 0.3 e at most, in perchlorates, where our DFT code's match a calculation with all the electrons."}, "notes": ["A Bader charge is not an oxidation state: in a salt it's usually smaller, and in an alloy it also counts how the atoms share the space.", "Our own script averages the atoms' charges, and gives any maximum of the density on a bond between two like atoms of a non-metal or metalloid to those atoms.", "Electrons between the atoms, as in an electride, count as an atom's unless the density has a maximum there.", "The values leave out spin–orbit coupling.", "The remaining notes are on the crystal's structure and ground state.", "r²SCAN can give a metal moments that are too large, or that the real one lacks, and can choose the wrong order."], "caution": "The crystal's structure or ground state is in some doubt; see the notes after the results.", "structure": {"cell": {"a": 6.455}, "sites": [["Hf", "8c", 0.25, 0.25, 0.25], ["Co", "4a", 0, 0, 0], ["Ir", "4b", 0.5, 0.5, 0.5]], "relaxed_in": "r²SCAN", "starting_structure": "a calculated one from the Alexandria database"}, "values": {"mean_charges_e": {"Hf": 1.62, "Co": -0.73, "Ir": -2.51}, "mean_basin_volumes_Å3": {"Hf": 13.1, "Co": 15.7, "Ir": 25.4}}, "ground_state": {"method": "r²SCAN", "program": "our DFT code", "energy_above_hull_meV_per_atom": 0, "magnetic_order": "antiferromagnetic", "kind_of_order_is_decided_in_this_method": false}, "notes_on_the_results": {"notes": ["The remaining notes are on the crystal's structure and ground state.", "The magnetic order is undecided, since the lowest states are too close to rank with confidence."]}, "run_times": {"this_property": ["Our DFT code, r²SCAN single point with Bader charges (8 atoms, 1,728 k-points, spin-polarised): 37 s on 16 vCPUs (AMD EPYC)."]}}